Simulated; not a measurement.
{"material": "amorphous Ge₃₀S₄₀Se₃₀", "nominal_atomic_percent": {"Ge": 30.0, "S": 40.0, "Se": 30.0}, "how_its_cells_were_made": "A learned potential (a NEP) cooled 6 melts of about 100 atoms (starting temperature 1200 K) at 0.7 K/ps, under 0.3 GPa, and another, PET-MAD, annealed them. VASP, in r²SCAN+rVV10 without spin, then relaxed each glass's atoms and volume at 0 K. The melts were cooled under a load, which was chosen to bring six trial glasses near their measured densities. So fast a quench leaves more disorder than a real glass has, and the composition may really crystallise or unmix.", "cell": "Number 2 of 6. One cell's values scatter about the glass's.", "atoms_in_the_cell": {"Ge": 30, "S": 40, "Se": 30}, "structure": {"method": "A learned potential's quench, last relaxed in r²SCAN+rVV10 by our DFT code.", "cubic_cell_side_angstrom": 14.373, "positions_angstrom": {"Ge": [[14.31, 2.52, 11.58], [5.47, 9.36, 6.96], [12.84, 5.78, 2.7], [10.49, 5.4, 9.9], [7.48, 7.45, 8.83], [7.17, 0.93, 12.58], [2.44, 3.91, 12.99], [8.51, 12.87, 3.36], [6.25, 1.86, 0.8], [9.36, 2.73, 10.99], [9.84, 12.82, 6.42], [14.32, 7.89, 5.27], [1.72, 3.41, 8.39], [12.0, 9.82, 12.13], [0.14, 4.51, 5.46], [5.53, 4.45, 4.81], [2.49, 13.3, 5.21], [3.08, 10.14, 12.63], [13.71, 6.19, 8.31], [5.37, 4.29, 8.15], [0.42, 11.29, 10.84], [1.29, 13.72, 2.66], [8.92, 8.63, 13.47], [8.7, 10.87, 1.17], [4.59, 5.08, 0.26], [2.81, 10.04, 5.91], [12.01, 11.9, 8.93], [5.27, 8.23, 13.32], [14.26, 11.83, 14.13], [3.91, 1.63, 3.46]], "S": [[13.89, 13.28, 1.41], [2.93, 12.31, 3.22], [10.91, 11.24, 10.79], [14.23, 11.88, 8.79], [6.82, 6.0, 3.77], [4.42, 4.73, 12.41], [13.66, 3.85, 3.53], [1.45, 2.89, 6.22], [1.44, 6.27, 5.12], [9.58, 13.99, 8.32], [14.15, 12.93, 12.2], [12.77, 4.86, 6.81], [4.42, 5.37, 6.5], [12.59, 6.11, 10.21], [13.57, 4.75, 14.0], [1.94, 1.86, 12.35], [8.29, 1.33, 0.12], [12.47, 7.51, 4.07], [7.06, 7.83, 6.69], [6.98, 12.1, 1.91], [9.71, 7.17, 8.79], [11.61, 14.09, 8.65], [2.27, 1.24, 1.97], [0.43, 14.01, 4.7], [8.28, 13.76, 11.49], [3.81, 3.85, 3.52], [7.24, 3.36, 7.37], [2.64, 12.01, 6.97], [9.15, 0.61, 3.81], [6.43, 4.08, 0.94], [7.14, 2.64, 11.14], [10.82, 7.92, 12.47], [5.93, 0.94, 2.79], [2.63, 11.23, 10.75], [3.38, 7.97, 12.13], [6.7, 2.68, 5.5], [8.64, 5.69, 4.66], [2.58, 4.26, 0.79], [14.0, 9.24, 11.3], [4.83, 10.04, 4.92]], "Se": [[12.53, 1.95, 12.81], [11.14, 10.91, 6.97], [0.47, 5.09, 12.2], [3.85, 2.74, 9.2], [12.32, 10.51, 14.37], [9.89, 4.78, 12.09], [13.96, 6.66, 0.8], [4.02, 0.65, 5.62], [10.43, 11.84, 2.45], [4.97, 0.82, 13.48], [13.78, 8.42, 7.52], [10.22, 0.64, 11.82], [1.84, 10.61, 0.24], [6.47, 10.98, 8.39], [7.82, 12.07, 5.49], [10.74, 5.18, 1.76], [10.3, 3.29, 8.87], [8.68, 10.94, 13.16], [3.31, 8.62, 7.72], [1.03, 9.77, 4.36], [4.84, 7.29, 1.08], [9.69, 4.1, 3.56], [6.17, 5.75, 9.84], [5.27, 10.6, 13.38], [1.58, 5.69, 8.97], [10.97, 14.23, 4.8], [8.77, 8.5, 1.45], [14.26, 2.18, 9.26], [6.78, 9.37, 10.1], [7.27, 7.22, 12.45]]}}, "density": {"method": "The volume that VASP's r²SCAN+rVV10 gave after the learned potential's quench.", "known_error": "It was about 4% under the measured density in 32 chalcogenide glasses and films.", "g_per_cm3": 3.26}, "thermal_conductivity": {"method": "Calculated by the harmonic theory of Allen and Feldman, in r²SCAN+rVV10 without spin, by our plane-wave PAW DFT code. That relaxed the cell's atoms again at its volume, to 0.003 eV/Å, and found its force constants by perturbation theory, at 300 eV and Γ. They were interpolated to 4×4×4 wavevectors, with the long-ranged forces of the Born charges. A mode's diffusivity sums its couplings to the others by the heat flux, and we gave that sum's delta function a Gaussian's standard deviation of 0.55 meV, which is four spacings of the lower half of the modes. The modes have Bose–Einstein statistics, and the structure is frozen at every temperature. Anharmonicity, the long free paths of sound waves, any electrons' heat and a film's interfaces are left out.", "known_error": "It usually reads low, and it failed its check on changes. For about 35 chalcogenide glasses and films at room temperature, it gave a median of about 0.75 of the measured value, and 0.6 to 1.15 for eight in ten. Most bulk selenides read about 0.7, as did Ge₂Sb₂Te₅, the best-measured film, while one laboratory's films and two Te-rich glasses mostly read high. It followed the changes among bulk Ge–Ga–Se glasses, but among like tellurides it did worse than assuming none. Other temperatures are unchecked, and many such glasses soften or crystallise below 600 K.", "at_300_k_w_per_m_k": 0.158, "along_x_y_and_z_at_300_k_w_per_m_k": [0.197, 0.107, 0.171], "by_temperature_w_per_m_k": {"100 K": 0.134, "150 K": 0.146, "200 K": 0.153, "250 K": 0.156, "300 K": 0.158, "400 K": 0.161, "500 K": 0.162, "600 K": 0.163}}, "dielectric_response": {"method": "Perturbation theory in r²SCAN+rVV10 by our DFT code, on one shifted k-point, with the ions' part from the harmonic modes at Γ. One soft mode can dominate that part in a cell.", "known_error": "These weren't checked against measurements, and defect levels in a quenched cell's gap can inflate them. In 99 chalcogenide cells the electronic constant was a median 6% above that of a method in VASP, and the static one 9%.", "electronic_dielectric_constant": 4.93, "static_dielectric_constant": 6.69, "mean_born_charges_e": {"Ge": 2.43, "S": -1.18, "Se": -0.86}}, "run_times": ["r²SCAN+rVV10 relaxation, perturbation theory with a field and Allen–Feldman sums in our DFT code (100 atoms): 845 s on 16 vCPUs (AMD EPYC)."]}